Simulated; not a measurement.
{"formula": "Ba3MgNb2O9", "space_group": "P-3m1", "property": "the electronic and static permittivities, Born charges and optical vibrations at Γ", "method": {"name": "the dielectric response, starting from the crystal as relaxed in RPBE", "program": "our DFT code", "run_in": "RPBE", "as_run": ["Our DFT code calculated the response to a field and the vibrations at Γ by perturbation theory in RPBE, for the relaxed crystal."], "by_quantity": ["birefringence: RPBE, of the electrons alone, at long wavelengths; in size", "refractive index: RPBE, of the electrons alone, at long wavelengths"], "in_general": "Perturbation theory gives the electronic permittivity and, except in most magnets, the Born charges. Where it can't take the ground state's functional, another stands in. Harmonic vibrations give the ions' part. Against measurements, r²SCAN's electronic permittivity was typically 5% off (HSE06's 2%), at worst 31% high or 66% low, and the top frequency 3%. Across 120 crystals, r²SCAN's static permittivity was typically 4% off below 20, and 21% above. Our DFT code gives the electrons' response and force constants. A repeat uses VASP. Our own scripts take slopes where runs give only forces or Berry phases, impose symmetry and sum rules, find the modes, and apply Gonze and Lee's formulas."}, "notes": ["Our DFT code calculated the response to a field and the vibrations at Γ by perturbation theory in RPBE, for the relaxed crystal."], "values": {"electronic_permittivity": 4.77, "static_permittivity": 100.2, "refractive_index": 2.185, "birefringence": 0.046, "lowest_optical_vibration_at_Γ_in_cm⁻¹": 84, "highest_vibration_at_Γ_without_the_longitudinal_shift_in_cm⁻¹": 739, "highest_vibration_at_Γ_with_the_longitudinal_shift_in_cm⁻¹": 739}, "structure": {"cell": {"a": 5.883, "c": 7.218}, "sites": [["Ba", "1a", 0, 0, 0], ["Ba", "2d", "1/3", "2/3", 0.3296], ["Mg", "1b", 0, 0, 0.5], ["Nb", "2d", "1/3", "2/3", 0.8206], ["O", "3e", 0.5, 0, 0], ["O", "6i", 0.1728, 0.8272, 0.6757]], "relaxed_in": "RPBE", "starting_structure": "a measured one from the Crystallography Open Database"}, "notes_on_the_results": {"notes": ["Electronic permittivity ε∞, with the ions held: 4.84 in the plane of a and b and 4.64 along c, with a mean of 4.77. Well below the gap and above the vibrations, the mean gives a refractive index of 2.185, and the birefringence is 0.046, with the lower index for a field along c.", "Born charges in e, as means over directions: Ba1 +2.74 (principal values +1.95, +3.13 and +3.13), Ba2 +2.82 (principal values +2.64, +2.64 and +3.17), Mg +2.96, Nb +6.51, O1 −2.97 (principal values −5.26, −1.86 and −1.80), O2 −2.57 (principal values −3.74, −1.99 and −1.99).", "Static permittivity, with the ions free and the cell held: 132 in the plane of a and b and 37.3 along c, with a mean of 100. Of the 95.4 that the ions add to the mean, 61.3 comes from the vibration at 86 cm⁻¹ (kinetic energy 57% O and 40% Ba) and 14.9 from that at 99 cm⁻¹ (73% Ba and 25% O). The lowest vibration that adds 0.1 or more is at 84 cm⁻¹ (95% Ba), and adds 1.64. The polar vibrations' mean frequency, weighted by what each adds and taken over inverse squares, is 94 cm⁻¹.", "Optical vibrations at Γ, without the longitudinal shift, run from 84 to 739 cm⁻¹, and number 42. The lowest one's kinetic energy is 95% Ba, and the highest one's 94% O. With the field that a long polar wave brings, the highest frequency in any direction is 739 cm⁻¹."]}, "run_times": {"this_calculation": ["Our DFT code, RPBE DFPT Γ-point phonons, permittivity and Born charges with their ground state (15 atoms, 100 k-points, 100-point k-mesh for the density and further k-points of its own for the field's response): 42 s on 16 vCPUs (AMD EPYC)."]}}